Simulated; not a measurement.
{"formula": "TaOBr3", "space_group": "C2/m", "property": "refractive index and optical absorption", "method": {"name": "r²SCAN+rVV10 by independent particles, moved to HSE06's gap, without excitons, local fields, phonons or spin–orbit coupling", "program": "dft", "known_error": "In our tests on 54 crystals with direct gaps over 1.2 eV, it missed the refractive index measured below the gap by 3% on average, while Abbe numbers were about a quarter too high, and absorption near the edge was often only half the measured."}, "notes": ["Local fields would lower the index and the absorption most for light polarised perpendicular to its chains.", "The onsets share the error of HSE06's gap. In our tests on 25 oxides of early transition metals to which it gave 2 to 4 eV, HSE06 missed the measured gap, mostly an edge of absorption, by 0.4 eV on average, and was usually too wide.", "The remaining notes are on the crystal's structure and ground state.", "The gap of a halide in r²SCAN+rVV10 is typically 25 to 35% too narrow, by our tests."], "caution": "Some of these results are doubtful; see the notes after them.", "values": {"refractive_index_at_long_wavelengths": 2.2, "electronic_permittivity": 4.86, "refractive_index_at_589_nm": 2.33, "refractive_index_at_589_nm_by_polarisation": {"along b": 2.22, "at 46° from c": 2.33, "at 17° from a": 2.44}, "birefringence_at_long_wavelengths": 0.168, "birefringence_at_589_nm": 0.215, "abbe_number": 12, "onset_of_direct_absorption_at_1_per_μm_eV": 3.46, "onset_above_band_gap_eV": 0.08, "onset_of_direct_absorption_at_10_per_μm_eV": 3.69, "direct_absorption_at_589_nm_per_μm": 0, "efficiency_of_an_ideal_solar_cell_0.5_μm_thick_by_direct_absorption_percent": 1.4}, "structure": {"cell": {"a": 13.383, "b": 3.809, "c": 11.617, "beta": 119.37}, "sites": [["Ta", "4i", 0.1233, 0, 0.1949], ["O", "4i", 0.3892, 0, 0.8243], ["Br", "4i", 0.1074, 0, 0.9539], ["Br", "4i", 0.1062, 0, 0.3937], ["Br", "4i", 0.3308, 0, 0.2929]], "relaxed_in": "r²SCAN+rVV10", "starting_structure": "a calculated one from the Open Quantum Materials Database"}, "ground_state": {"method": "r²SCAN+rVV10", "program": "dft", "energy_above_hull_meV_per_atom": 0, "magnetic_order": "none"}, "notes_on_the_results": {"notes": ["Every transition is moved up by 0.75 eV, which makes the least direct gap 3.42 eV, as in HSE06. The band gap in HSE06 is 3.38 eV, and without phonons nothing is absorbed between the two.", "The transition across r²SCAN+rVV10's least direct gap, at Γ, is weak: its Kane energy 2|p|²/m is 0.02 eV, as a mean over polarisations. That is summed over the 2 transitions within about 0.03 eV of the lowest. The first transition at that point whose mean Kane energy is 1 eV or more lies 0.20 eV higher.", "Some polarisation reaches 1 per μm at 3.44 eV, and at 3.63 eV all of them do, a spread of 0.19 eV. The first polarisation lies at 46° from c and the last along b, 90° apart.", "Up to 10 eV, the mean ε₂, smoothed by 0.1 eV, has peaks of 7.9 at 4.4 eV, 4.4 at 7.1 eV and 3.6 at 8.6 eV.", "Spin–orbit coupling, which is left out, narrows the least direct gap by 0.15 eV, and may move the onsets by as much."]}, "run_times": {"this_property": ["HSE06 single point with band energies (10 atoms, 36 k-points, bands at 5 k-points): 9 s on 16 vCPUs (AMD EPYC).", "r²SCAN+rVV10 single point with independent-particle optics (10 atoms, 80 k-points, 40-point k-mesh for the optics, 98 bands, k·p interpolation between the k-points): 58 s on 4 vCPUs (Intel Xeon).", "r²SCAN+rVV10 single point with independent-particle optics (10 atoms, 80 k-points, 1 k-point for the optics, 31 empty bands): 24 s on 4 vCPUs (Intel Xeon).", "Together these used 7.9 vCPU-minutes."]}}